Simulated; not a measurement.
{"step": "CH2NH2* → CH2NH* + H*", "face": "CoSi(100)", "about": "Part of a network of reactions for the thermal atomic layer deposition of CoSi on itself. The slab was cut from the crystal at rev-vdW-DF2's lattice (a = 4.419 Å), and is 7.5 Å thick, with its lowest 50% of atoms held and Co and Si outermost. In rev-vdW-DF2 it had the lowest surface energy, by only 1 to 3%, of 29 endings of 6 low-index faces that aren't polar, each in its smallest cell, at chemical potentials midway between those of the film's equilibria with its two neighbouring solids. In rev-vdW-DF2's tests of this slab with Cl, CO and an adatom, a finer k-mesh than the energies' moved an energy of adsorption by up to 0.008 eV (0.5%), a wider cell (where the site was the same) by 0.005 eV (0.3%), and more held layers by 0.01 eV (0.7%), where the percentages are of those energies' mean size. The clean slab has no moment in rev-vdW-DF2, but r²SCAN+rVV10 has a magnetic state that is 20 meV an atom lower, which isn't used.", "method": "Plane-wave PAW DFT in our DFT code. rev-vdW-DF2 made the structures and vibrations, from starts that learned potentials proposed, and r²SCAN+rVV10, optB88-vdW and RPBE are single points on those structures. optB88-vdW is close kin to rev-vdW-DF2, so their agreement shows little, and RPBE has no dispersion, so it binds large fragments too weakly. A star marks what is adsorbed. Each fragment is alone in its cell on a clean face, where a film that grows is crowded and rough. Energies are electronic, with no zero-point energy unless they say so. The slab is Co48Si48, with its lowest 48 atoms held, in a cell of 1.17 nm² by 22.5 Å, with a dipole correction. Its k-mesh is 2×2 shifted for structures and 3×3 for energies, which are extrapolated from a Gaussian smearing of 0.2 eV. Each energy had a search for lower electronic states. rev-vdW-DF2's also tested for a magnet, and the other methods have spin only where it found one. Wavenumbers are with the slab held still, so by the reduced mass the stretch of a bond to one of its atoms is too low, by up to about half where that atom is much the lighter. Reactants and products are each at their lowest found, and apart, from runs that aren't among those timed here. Atoms count as bonded within 1.22 times the sum of their covalent radii plus 0.1 Å, and hollows of different stacking aren't told apart.", "search": "The learned potential PET-MAD began 18 scans and 40 guesses with the bonds half made, and refined the lowest, which it also tried at 24 other places. Another learned potential climbed from 32 copies of the lowest tops. DFT tried 4 of the lowest paths, and a lower one may exist. Moves between sites and conformers are taken to be faster than the step. One calculator jumped between all these structures, which is the likely cause of any warning on its trajectory's energy.", "known_errors": ["Against 15 barriers of small molecules on Ru, Rh, Ir and NiAl, derived from measurements (three are those of functionals that match molecular beams, one of them RPBE), the mean absolute error was 0.41 eV (46% of the mean size) in rev-vdW-DF2, 0.50 (55%) in r²SCAN+rVV10, 0.35 (39%) in optB88-vdW and 0.16 (18%) in RPBE. On average rev-vdW-DF2 put the 7 from the gas 0.56 eV (77%) too low, the 5 splittings on the surface 0.29 eV (31%) too low and the 3 recombinations 0.28 eV (22%) too high. In rev-vdW-DF2, 29 differences between them of over 0.2 eV (0.87 on average) were 58% off, and 86% had the right sign. So rev-vdW-DF2 missed our pass mark (0.2 eV and 25%, with differences under 50% off and 85% right in sign). RPBE met it. Trends between faces are barely tested. No measured case had a halogen, a precursor or a large ligand, or was on Mo or a silicide.", "A random 162 steps were searched again on PET-MAD alone, about three times as hard and from another seed. In rev-vdW-DF2 its top was over 0.1 eV lower (about 14% of a typical barrier) in 24, and that much higher in 11. Only 10 of the lower ones were converged saddles that lead to the products, and those were at most 0.5 eV lower.", "As a test of the program alone, VASP made r²SCAN+rVV10 single points on the same structures for 1099 steps of smaller fragments without spin. Its barriers differed from our DFT code's by a mean 0.004 eV (0.6% of their mean size), and by at most 0.03."], "outcome": "The top is a saddle that was converged on DFT's forces, with a negative curvature along its mode. DFT relaxations from its two sides gave the structures before and after it. Those could stop at 0.05 eV/Å, so either may be a shelf and no true minimum.", "top_above_the_reactants_eV": {"rev-vdW-DF2": 1.32, "r²SCAN+rVV10": 1.44, "optB88-vdW": 1.42, "RPBE": 1.48, "range": "0.16 eV, 11% of their mean size (0.12 eV without RPBE)"}, "reaction_energy_eV": {"rev-vdW-DF2": -0.02, "r²SCAN+rVV10": -0.03, "optB88-vdW": 0.03, "RPBE": 0.11, "range": "0.14 eV, of values near zero (0.06 eV without RPBE)", "signs": "too near zero to tell"}, "rates": {"about": "By transition-state theory, at kT/h over the highest in free energy of the top and the two sides, with no tunnelling, diffusion or count of equivalent paths. Where two fragments meet, a constant is per site, and is to be multiplied by both coverages. The adsorbate's atoms vibrate harmonically on a rigid slab, with imaginary modes and those under 50 cm⁻¹ raised to that, which understates the entropy of what is loosely bound.", "°C": [200, 300, 400], "forward": {"rev-vdW-DF2_zero_point_change_to_the_top_eV": -0.28, "rev-vdW-DF2_prefactor_over_the_top_at_300_°C_per_s": "7.7e+12", "log10_rate_constant_per_s": {"rev-vdW-DF2": [1.7, 3.7, 5.2], "r²SCAN+rVV10": [0.4, 2.7, 4.3], "optB88-vdW": [0.6, 2.8, 4.4], "RPBE": [0.0, 2.3, 4.0], "range": [1.7, 1.4, 1.2], "range_without_RPBE": [1.3, 1.0, 0.9]}}, "backward": {"rev-vdW-DF2_zero_point_change_to_the_top_eV": -0.12, "rev-vdW-DF2_prefactor_over_the_top_at_300_°C_per_s": "1.3e+13", "log10_rate_constant_per_s": {"rev-vdW-DF2": [0.1, 2.4, 4.1], "r²SCAN+rVV10": [-1.4, 1.2, 3.1], "optB88-vdW": [-0.5, 1.9, 3.7], "RPBE": [-0.2, 2.2, 3.9], "range": [1.5, 1.2, 1.0], "range_without_RPBE": [1.5, 1.2, 1.0]}}}, "in_rev-vdW-DF2": {"apart": {"CH2NH2*": "C to 1 Si; N to 1 Co", "CH2NH*": "C to 1 Co; N to 1 Co and 1 Si", "H*": "H to 1 Co and 1 Si"}, "along_the_path": {"before": {"eV_against_the_top_on_the_structures_mesh": -0.99, "parting_N4–H6_Å": 1.03, "bonded": "C to 1 Co; N to 1 Si"}, "top": {"eV_against_the_top_on_the_structures_mesh": 0.0, "parting_N4–H6_Å": 1.52, "bonded": "C to 1 Co; N to 1 Si; H to 1 Co"}, "after": {"eV_against_the_top_on_the_structures_mesh": -0.64, "parting_N4–H6_Å": 2.56, "bonded": "C to 1 Co; H to 1 Co; N to 1 Si; H to 2 Co"}}, "at_the_top": {"bonds_to_the_slab_Å": {"C1–Co(s)": [1.98], "N4–Si(s)": [1.83], "H6–Co(s)": [1.69]}, "own_bonds_Å": {"C1–H2": 1.1, "C1–H3": 1.12, "C1–N4": 1.42, "N4–H5": 1.03}, "bader_charge_e": -0.69, "bader_charges_e": {"C1": 0.15, "H2": 0.02, "H3": 0.03, "N4": -1.34, "H5": 0.38, "H6": 0.06}, "work_function_eV": {"clean": 4.79, "with_it": 4.32}, "d_band_centre_of_the_bonded_atoms_when_clean_eV": -1.2, "largest_move_of_a_slab_atom_Å": 0.2, "wavenumbers_cm-1": "981i 162 246 260 395 448 560 601 776 938 1045 1050 1108 1221 1377 2728 2997 3352", "structure_Å": "C1 0.00 0.00 1.80; H2 -0.89 0.07 2.44; H3 0.77 0.77 2.07; N4 0.53 -1.31 1.67; H5 0.64 -1.94 2.46; H6 -0.36 -2.11 0.73; Co(s) 0.18 0.98 0.08; Si(s) 1.43 -1.27 0.07; Co(s) -0.32 -2.76 -0.82"}}, "run_times": ["a search for a fragment's poses with the learned potential PET-MAD (102 atoms): 333 s on 16 vCPUs (AMD EPYC).", "a search for a step's saddles with the learned potential PET-MAD (102 atoms): 1,807 s on 16 vCPUs (AMD EPYC).", "rev-vdW-DF2 search for a saddle and its ends in our DFT code, with the learned potential PET-MAD choosing the steps, 2 runs (102 atoms): 643 to 1,230 s each on 16 vCPUs (AMD EPYC).", "rev-vdW-DF2 relaxation of a slab in our DFT code (96 atoms): 26 s on 16 vCPUs (AMD EPYC).", "rev-vdW-DF2 single point on a slab in our DFT code, with a search for lower electronic states, 3 runs (96 to 102 atoms): 20 to 661 s each on 16 vCPUs (AMD EPYC).", "r²SCAN+rVV10 single point on a slab in our DFT code, with a search for lower electronic states, 2 runs (96 to 102 atoms): 140 to 214 s each on 16 vCPUs (AMD EPYC).", "optB88-vdW single point on a slab in our DFT code, with a search for lower electronic states, 2 runs (96 to 102 atoms): 38 to 84 s each on 16 vCPUs (AMD EPYC).", "RPBE single point on a slab in our DFT code, with a search for lower electronic states, 2 runs (96 to 102 atoms): 33 to 53 s each on 16 vCPUs (AMD EPYC).", "searches for saddles and their ends with a learned potential, and not DFT (102 atoms): 9 s on one shared H100.", "rev-vdW-DF2 force constants of an adsorbate by finite differences in our DFT code (102 atoms): 886 s on 16 vCPUs (AMD EPYC)."]}